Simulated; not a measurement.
{"formula": "Cu2FeSnSe4", "space_group": "I-42m", "property": "band gap", "method": {"name": "HSE06, without phonons or spin–orbit coupling, but for the values that name the coupling", "program": "dft", "known_error": "In our tests on 44 magnetic insulators of 3d metals, HSE06 missed the measured gap, mostly an edge of absorption, by 0.7 eV on average, and was usually too wide."}, "notes": ["Whether the gap is direct is judged in the zone of the magnetic cell, which is twice as large as the crystal's primitive cell and folds its bands.", "HSE06 can open a false gap in a magnetic chalcogenide, pnictide or intermetallic compound of V, Cr, Fe, Co or Ni that is really a metal, or make a real gap far too wide: in one of our tests three times the measured one.", "That is with the moments along c, and is only an estimate, since a magnet's band edges may be other states in the two methods.", "The remaining notes are on the crystal's structure and ground state.", "r²SCAN can choose the wrong magnetic order, or give one to a crystal that really has none."], "values": {"band_gap_eV": 1.03, "gap_type": "direct", "least_direct_gap_eV": 1.03, "band_gap_with_spin_orbit_eV": 1.02}, "measured": ["Measured on Cu2FeSnSe4 (stannite, I-42m): band gap 1.1 eV (sputtered and selenized film).", "Measured on Cu2FeSnSe4 (stannite, I-42m): optical gap 1.05 eV (approximate, film grown at 350 C, UV-visible spectrophotometry).", "Measured on Cu2FeSnSe4 (stannite, I-42m): optical gap 1.18 eV (approximate, film grown at 400 C, UV-visible spectrophotometry)."], "structure": {"cell": {"a": 5.73, "c": 11.207}, "sites": [["Cu", "4d", 0, 0.5, 0.25], ["Fe", "2a", 0, 0, 0], ["Sn", "2b", 0, 0, 0.5], ["Se", "8i", 0.2381, 0.2381, 0.1334]], "relaxed_in": "r²SCAN", "starting_structure": "a calculated one from the Materials Project"}, "ground_state": {"method": "r²SCAN", "program": "dft", "energy_above_hull_meV_per_atom": 15, "band_gap_eV": 0.32, "band_gap_with_spin_orbit_eV": 0.31, "magnetic_order": "antiferromagnetic"}, "notes_on_the_results": {"notes": ["The gap with spin–orbit coupling is HSE06's, less the 0.01 eV that the coupling takes from the gap in r²SCAN on this structure."]}, "run_times": {"this_property": ["HSE06 single point with band energies (16 atoms, 3×3×3 k-mesh, bands at 5 k-points, spin-polarised): 4.2 min on 16 vCPUs (AMD EPYC)."]}}